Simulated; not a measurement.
{"formula": "FrFeCr2O8", "space_group": "P-3", "property": "magnetocrystalline anisotropy and orbital moments", "method": {"name": "r²SCAN with spin–orbit coupling, in the projected form, by second variation", "program": "dft", "known_error": "On insulators with first-row d³ or high-spin d⁵ ions in our tests, it missed the measured anisotropy by up to 0.35 meV per magnetic atom. On eight of those in the DFT code, second variation missed by up to 0.13 meV, which was half of that crystal's measured value, and gave the wrong sign for one with a tiny anisotropy. r²SCAN has no unique form for spins that can tilt. On 60 random magnets with small cells, in the DFT code but with older PAW data and coarser k-meshes, the spin–orbit part in its multicollinear form, which we trust less, differed from the projected form's by a median of 21%, and had the other sign for 6. In the projected form, second variation came within 10% of self-consistent runs for 56 of the 58 of those that had both."}, "notes": ["These values belong to the calculated collinear order, which may well not be the real one, and another order would have others.", "The anisotropy is for 0 K, and includes the dipolar energy. We haven't tested the orbital moments against measurements.", "An element's sites are numbered as they come in the structure.", "The remaining notes are on the crystal's structure and ground state.", "Nearly all the compounds of Fr from which the hull is built are copies of like elements' compounds, so a missing competing phase is likelier than usual.", "In our tests on oxides, the gap in r²SCAN with a U missed measured ones by 0.5 eV on average, and was about as often too wide as too narrow.", "r²SCAN+U can choose the wrong magnetic order, or give one to a crystal that really has none."], "values": {"anisotropy_constant_MJ_per_m3": 0.034, "anisotropy_energy_meV_per_magnetic_atom": 0.045, "easy_axis": "[1 0.02 0.01]", "hard_axis": "[−0.16 −0.29 1]", "direction_is_clear_of_the_known_error": false, "orbital_moments_μB": {"spins along [1 0.02 0.01]": {"Fe": 0.013}, "spins along [0.48 1 0.09]": {"Fe": 0.013}}}, "structure": {"cell": {"a": 5.327, "c": 8.423}, "sites": [["Fr", "1a", 0, 0, 0], ["Fe", "1b", 0, 0, 0.5], ["Cr", "2d", "1/3", "2/3", 0.3006], ["O", "2d", "1/3", "2/3", 0.1102], ["O", "6g", 0.0923, 0.3379, 0.3614]], "relaxed_in": "r²SCAN+U (U = 2.5 eV on Fe and 1 eV on Cr)", "starting_structure": "a guess, made by putting other elements into another crystal's structure, with its cell estimated from like compounds, by learned potentials and a fit to DFT's volumes"}, "ground_state": {"method": "r²SCAN+U", "program": "dft", "energy_above_hull_meV_per_atom": 0, "magnetic_order": "antiferromagnetic"}, "notes_on_the_results": {"notes": ["In the calculated order, spins are opposed in 2/3 of the Fe–Fe pairs at 5.33 Å. The real crystal's pattern can be another.", "Spin–orbit coupling is added to the collinear state by second variation. In r²SCAN the spin moments within atomic spheres are Fe ±3.88, O2 ±0.06 μB. This calculation leaves out the U, so its moments and gap differ from the ground state's. Without spin–orbit coupling, and on a rough k-mesh, the gap is about 1.8 eV.", "The easiest direction comes out as [1 0.02 0.01]. Spins along [0.48 1 0.09] cost 0.045 meV per magnetic atom more, and along [−0.16 −0.29 1], the hardest, 0.090. The barrier between the first two is K = 0.0345 MJ/m³, to within about 0.0002 from the k-points and their smearing. K is less than semilocal functionals usually miss by in an insulator, so which direction is easier isn't settled. The order has less symmetry than the crystal, and this is for the domain whose spins are reversed by the shortest step along [110] and kept by that along a.", "In meV per magnetic atom, the energy along [0.48 1 0.09] less that along [1 0.02 0.01] is made of +0.0053 from spin–orbit coupling in second variation and +0.0393 from the dipolar fields between the atoms (without a sample's shape). Half the change in each element's spin–orbit energy is Fr −0.0002, Fe +0.0033, Cr +0.0011, O +0.0010. That splits what two elements cause together equally between them, and would add up to the first part if second order were exact.", "Orbital moments are means over a site's atoms, projected on orthogonalised (Löwdin) atomic orbitals, in second variation, and positive where parallel to the atom's spin.", "The dipolar part is summed over the spin density of the run without spin–orbit coupling. It leaves out each atom's field on itself, taking an atom to be all the points that lie nearest to it. With touching spheres as the atoms, it would be +0.0394 meV per magnetic atom, in place of +0.0393.", "In its projected form, r²SCAN sees the spin density only along the direction that is being tested, so a tilt of the spins away from that direction has no exchange field.", "The finest k-mesh has 360 points, with a smearing of 0.05 eV. The directions are compared by their free energies at that smearing. The PAW data and the cutoff, of 594 eV, are the defaults of the DFT code."]}, "run_times": {"this_property": ["r²SCAN single point (24 atoms, 45 k-points, spin-polarised): 44 s on 8 vCPUs (Intel Xeon).", "NumPy and SciPy, dipolar sum over the spin density: 16 s on 8 vCPUs (Intel Xeon).", "r²SCAN single point with force-theorem magnetic anisotropy, continued from the converged state (24 atoms, 45 k-points, 360-point k-mesh for the non-self-consistent bands, spin-polarised): 8.7 min on 8 vCPUs (Intel Xeon).", "Together these used 78 vCPU-minutes."]}}